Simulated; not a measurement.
{"formula": "LaCr2B6", "space_group": "Immm", "property": "magnetic ground state among collinear orders", "method": {"name": "r²SCAN", "program": "dft", "known_error": "On metals of V to Ni other than oxides and halides in our tests, it told rightly whether a magnet has a net moment or is an antiferromagnet in 82 of 96, made strong magnets' net moments 14% too large on average, and gave moments to 13 of 22 that have no magnetic order. Its competing phases and elements may have used any of our builds. Put on one zero, their energies agreed within 0.13 meV per atom in nine of ten, but about one magnetic run in fifty ended in another state."}, "notes": ["The moments are spins alone, and a site's is that within a sphere whose radius is about 0.4 of its atom's shortest bond.", "r²SCAN puts the magnetic metals Cr, Fe and Co too low in energy beside many of their compounds, so one that has been made can seem unstable, most of all where that element is among its competing phases.", "Plain r²SCAN's moments in the antiferromagnetic metals that we tested were about right where the measured ones are large, but 1 to 2 μB too high where those are about 2 μB or less. Plain r²SCAN also gives moments, small or large, to many metals that have no magnetic order."], "caution": "Some of these results are doubtful; see the notes after them.", "structure": {"cell": {"a": 3.12, "b": 6.688, "c": 8.368}, "sites": [["La", "2a", 0, 0, 0], ["Cr", "4j", 0.5, 0, 0.3451], ["B", "4h", 0, 0.1371, 0.5], ["B", "8l", 0, 0.2329, 0.3022]], "relaxed_in": "r²SCAN", "starting_structure": "a calculated one, made by putting other elements into a structure from the Materials Project or the Crystallography Open Database and relaxing it with the learned potential PET-OMat"}, "values": {"magnetic_order": "antiferromagnetic", "kind_of_order_is_decided_in_this_method": true, "net_moment_μB_per_formula_unit": 0.0, "site_moments_μB": {"Cr": [1.23, -1.23]}, "list_of_orders": [{"order": "the ground state's order (spins opposed in all of the Cr–Cr pairs at 2.59 Å, all at 3.09 Å, half at 3.99 Å, none at 4.03 Å and all at 5.80 Å)", "energy_meV_per_magnetic_atom": -34}, {"order": "spins opposed in none of the Cr–Cr pairs at 2.59 Å, all at 3.09 Å, half at 3.99 Å, all at 4.03 Å and all at 5.80 Å (0.9 μB on Cr)", "energy_meV_per_magnetic_atom": -17.2}, {"order": "spins opposed in all of the Cr–Cr pairs at 2.59 Å, all at 3.09 Å, half at 3.99 Å, none at 4.03 Å and none at 5.80 Å (0.9 μB on Cr)", "energy_meV_per_magnetic_atom": -11.2}, {"order": "spins opposed in none of the Cr–Cr pairs at 2.59 Å, none at 3.09 Å, all at 3.99 Å, none at 4.03 Å and none at 5.80 Å (0.6 μB on Cr)", "energy_meV_per_magnetic_atom": -9.1}, {"order": "no moments", "energy_meV_per_magnetic_atom": 0}]}, "ground_state": {"method": "r²SCAN", "program": "dft", "energy_above_hull_meV_per_atom": 28}, "notes_on_the_results": {"notes": ["By their coarse meshes of k-points, the list's energies can be several meV off.", "Spins are opposed in all of the Cr–Cr pairs at 2.59 Å and in all at 3.12 Å.", "This is the lowest state found from 16 collinear starts. The list's distances and energies, per Cr, are from rougher runs with fewer k-points, on the structure relaxed from parallel spins. With the two compared states relaxed and with the full k-points, this state lies 57 meV per Cr below parallel spins. The list leaves out further states, from −1.8 up."]}}